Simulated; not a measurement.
{"material": "amorphous SiO₂/largely crystalline HfO₂ with an oxide layer of 50% Al and 50% Ti, at 3.6×10¹⁴ cations/cm²", "family": "thinner and thicker dipole layers between amorphous silica and largely crystalline hafnia", "design": {"dopant": "Al", "codopant": "Ti", "share": 50, "cations": 4}, "added_cations_1e14_per_cm2": {"Al": 1.81, "Ti": 1.81}, "method": "Learned potentials made this structure. NEP89 quenched the two films, and PET-MAD relaxed them, and then, with every mass set to 25 u, melted the middle of the stack at 5000 K, held it at 3200 K for 4.5 ps, cooled it to 1400 K in 9 ps and then to 100 K, and relaxed it. r²SCAN at 500 eV (PAW, Γ point, dipole correction) then relaxed it for up to 12 steps, towards 0.12 eV/Å. Atoms tagged 0 stayed where the potentials put them, and those tagged 2 moved as one body. The undoped stacks' and crystalline oxides' values were calculated beforehand in the DFT code, with the same PAW files. A threshold shift is the vacuum step of a blank, which is the same stack with a layer of HfO₂, less this stack's. The blank's layer has as many cations as this one. What HSE06 adds to the blank is taken from a blank with eight. No cell was tested for whether bonds still join the silica to the hafnia.", "check_against_measurements": "At this dose the method failed its check. With La, Al and Y, mean shifts from the blank were 0.165 V off, where predicting no shift gives 0.166, though the three came out in the measured order. From the stack with no layer, which wasn't the check's zero, they were 0.05 V off. The measured values were interpolated or scaled from other doses, and the other elements and quantities are unchecked at this one. Measured with Al alone, in other stacks: +40 mV for each 10¹⁴/cm² (Suarez-Segovia et al., IEEE Electron Device Letters), and +0.12 V for 0.56 nm of its oxide (Zheng et al., IEEE Transactions on Electron Devices, 2022). Measured with Ti alone, in other stacks: about +0.25 V for 1 nm of its oxide (Maeng et al., Applied Physics Letters 96, 082905, 2010).", "limits": "There is no silicon channel, gate metal or fixed charge, and the layer was put at the interface by hand. The potentials have no explicit long-range electrostatics. PET-MAD's energies favour large dipoles more than r²SCAN's do, so it probably exaggerates differences between layers. The slab's free faces can set its gap. The melt's height is fixed by an assumed volume for each oxide, which the added thickness mostly repeats.", "note": "This is one small glass. Its step scatters from glass to glass by 0.6 to 1.2 V, depending on the layer, so only the mean of many is a prediction. A state's shares are as the DFT code divides it among the atoms, and another division would give other shares.", "zero_of_the_shifts": "The blank only adds HfO₂ to HfO₂, which should shift nothing, yet its vacuum step lies 0.21 ± 0.05 V from that of the stack with no layer, for an unknown cause. So the zero of these shifts is unsure by about that much, and those from the blank were mostly more negative than the measured ones.", "threshold_shift_of_all_cells_V": {"mean": 0.027, "standard_error": 0.071, "cells": 127, "mean_from_the_stack_with_no_layer": 0.244}, "r2SCAN": {"vacuum_step_hafnia_less_silica_eV": -2.151, "slab_gap_eV": 4.091, "highest_filled_state_shares": {"O": 0.95, "Si": 0.01, "Hf": 0.04, "Ti": 0.0, "Al": 0.0}, "lowest_empty_state_shares": {"O": 0.21, "Si": 0.01, "Hf": 0.03, "Ti": 0.74, "Al": 0.0}, "threshold_shift_V": 0.275, "largest_force_left_eV_per_angstrom": 0.106, "dopants": {"Al": {"effective_coordination_number": 4.09, "oxygen_bond_angstrom": 1.796, "share_of_its_oxygens_on_Si": 0.33, "share_of_its_oxygens_on_Hf": 0.89}, "Ti": {"effective_coordination_number": 3.8, "oxygen_bond_angstrom": 1.803, "share_of_its_oxygens_on_Si": 0.57, "share_of_its_oxygens_on_Hf": 0.43}}, "Si_O_Si_bridges": 43, "oxygens_on_one_Si": 10, "O_O_bonds": 0}, "structure_from_the_learned_potentials": {"cell_angstrom": [10.5, 10.5, 28.0], "elements": "O Si Si Si O O O Si O O O Si Si O Si O Si Si Si O Si O O Si O O O Si Si O O O O O Si O O Si O O Si O O O O Si O O Si O O O O Si O Si O O O Si Si O O Si O O O O O O O O Hf O O Hf O O O O Hf O O Hf Hf O Hf O O O Hf O Hf O O O O O Hf O Hf O O O Hf O O Hf O O Hf Hf O O Hf O O O O Hf Hf O O O O Hf O Hf O O Hf O O O Hf O O O Hf O Hf O O Hf O O O Ti Al O O Ti O Al O", "tags": "11100011111001000110111001011001110001011000001100101011000001110010000121212211121221122211111221212111221211112122221122111122221211222222112111111111111", "positions_angstrom": [[2.271, 4.89, 12.069], [1.968, 6.319, 12.774], [6.421, 7.35, 9.444], [1.159, 3.825, 6.263], [6.919, 7.622, 6.279], [6.469, 1.469, 6.5], [10.107, 3.978, 10.13], [9.527, 2.56, 10.727], [8.499, 1.137, 13.953], [7.925, 10.396, 11.505], [1.086, 0.016, 11.133], [8.874, 3.632, 6.589], [10.361, 4.846, 8.764], [4.981, 10.348, 17.14], [3.841, 4.795, 6.067], [1.033, 4.197, 7.85], [7.846, 0.888, 7.178], [7.344, 0.916, 10.322], [4.723, 9.883, 10.187], [4.77, 3.497, 5.668], [3.2, 3.622, 11.65], [9.813, 1.248, 9.825], [1.468, 0.825, 13.678], [8.081, 8.376, 7.163], [1.217, 0.791, 8.5], [7.883, 2.414, 10.782], [1.856, 8.238, 7.681], [2.93, 7.825, 15.101], [0.391, 0.059, 9.659], [8.982, 2.022, 6.882], [10.392, 9.069, 9.132], [4.194, 3.4, 12.916], [5.491, 8.476, 10.091], [3.731, 8.796, 14.074], [2.26, 1.358, 7.397], [3.602, 4.779, 7.666], [3.718, 9.927, 8.89], [8.256, 10.19, 13.1], [2.317, 4.683, 5.475], [5.719, 0.675, 10.278], [1.199, 1.301, 12.169], [7.567, 8.204, 8.722], [1.594, 2.268, 6.248], [10.159, 4.002, 5.637], [4.715, 6.122, 5.745], [6.066, 3.047, 6.551], [0.423, 6.703, 12.808], [4.05, 9.719, 11.656], [0.318, 7.854, 8.156], [0.245, 6.421, 8.93], [5.284, 7.321, 12.587], [8.157, 9.908, 6.622], [9.376, 9.12, 13.471], [4.162, 3.597, 8.608], [10.334, 2.221, 12.097], [4.018, 8.345, 12.525], [7.372, 3.883, 6.027], [3.384, 2.216, 8.21], [7.768, 0.681, 8.763], [3.17, 9.232, 7.514], [5.41, 7.195, 6.755], [3.948, 3.89, 10.202], [6.982, 6.351, 10.565], [7.215, 0.794, 14.91], [5.585, 6.609, 8.27], [2.811, 0.039, 6.621], [2.363, 2.25, 11.542], [9.612, 7.793, 7.035], [8.996, 4.578, 7.911], [4.389, 8.449, 6.823], [5.712, 3.369, 8.123], [2.778, 7.467, 11.954], [4.077, 0.065, 22.097], [10.272, 5.566, 15.186], [5.549, 0.066, 20.712], [3.238, 0.024, 18.387], [2.784, 8.823, 22.469], [8.069, 7.065, 20.517], [7.947, 6.683, 13.427], [6.84, 8.939, 18.759], [0.39, 5.081, 16.914], [8.072, 3.566, 20.518], [10.442, 0.078, 16.296], [4.077, 3.566, 22.099], [6.661, 5.319, 21.003], [1.628, 8.97, 18.713], [9.623, 7.192, 14.206], [5.544, 7.067, 20.709], [10.478, 1.816, 22.52], [10.477, 8.817, 22.522], [5.665, 1.828, 17.204], [1.739, 3.498, 16.87], [8.366, 3.611, 18.397], [6.916, 1.759, 18.857], [9.357, 5.487, 18.234], [2.824, 0.067, 20.511], [5.225, 8.815, 22.525], [9.162, 7.674, 16.405], [9.329, 3.566, 22.1], [4.143, 5.475, 18.284], [1.41, 5.32, 20.998], [1.707, 1.8, 18.894], [4.48, 3.442, 16.873], [6.047, 1.954, 14.957], [1.414, 1.818, 20.996], [0.293, 7.069, 20.707], [6.376, 7.169, 17.066], [6.664, 1.816, 21.005], [4.216, 1.788, 18.681], [9.491, 1.611, 18.626], [5.702, 5.159, 17.017], [0.532, 1.826, 17.289], [5.549, 3.567, 20.712], [6.948, 5.324, 18.821], [1.413, 8.818, 20.995], [0.298, 0.068, 20.706], [10.476, 5.318, 22.522], [5.222, 5.317, 22.525], [1.698, 5.219, 18.891], [3.081, 3.584, 18.386], [9.327, 7.067, 22.099], [8.075, 0.06, 20.519], [9.362, 8.91, 18.601], [1.502, 8.72, 15.29], [6.858, 9.947, 14.032], [8.206, 0.096, 18.433], [2.822, 3.568, 20.515], [9.332, 0.064, 22.098], [8.035, 5.319, 22.473], [8.038, 1.818, 22.474], [0.244, 8.685, 17.143], [2.782, 5.322, 22.469], [4.139, 8.646, 18.794], [6.988, 3.55, 16.986], [6.662, 8.817, 21.002], [2.817, 7.076, 20.513], [0.296, 3.569, 20.707], [2.785, 1.819, 22.468], [4.074, 7.068, 22.098], [5.226, 1.816, 22.525], [2.849, 7.05, 18.401], [2.315, 0.605, 16.609], [8.035, 8.816, 22.475], [8.089, 7.162, 18.238], [2.565, 6.431, 14.341], [9.737, 3.34, 16.909], [6.663, 4.348, 12.706], [5.63, 3.644, 13.959], [1.444, 10.495, 15.158], [3.76, 7.693, 16.495], [5.521, 5.076, 15.015], [6.657, 6.158, 12.356], [1.286, 6.942, 17.108], [5.408, 8.637, 17.556], [7.473, 0.574, 16.524]]}, "structure_after_r2SCAN": {"cell_angstrom": [10.5, 10.5, 28.0], "elements": "O Si Si Si O O O Si O O O Si Si O Si O Si Si Si O Si O O Si O O O Si Si O O O O O Si O O Si O O Si O O O O Si O O Si O O O O Si O Si O O O Si Si O O Si O O O O O O O O Hf O O Hf O O O O Hf O O Hf Hf O Hf O O O Hf O Hf O O O O O Hf O Hf O O O Hf O O Hf O O Hf Hf O O Hf O O O O Hf Hf O O O O Hf O Hf O O Hf O O O Hf O O O Hf O Hf O O Hf O O O Ti Al O O Ti O Al O", "tags": "11100011111001000110111001011001110001011000001100101011000001110010000121212211121221122211111221212111221211112122221122111122221211222222112111111111111", "positions_angstrom": [[2.044, 5.013, 11.744], [1.696, 6.423, 12.459], [6.396, 7.384, 9.436], [1.159, 3.825, 6.263], [6.919, 7.622, 6.279], [6.469, 1.469, 6.5], [10.084, 4.01, 10.135], [9.459, 2.599, 10.675], [8.2, 1.182, 13.803], [7.857, 10.419, 11.38], [0.992, 0.029, 11.12], [8.874, 3.632, 6.589], [10.361, 4.846, 8.764], [4.587, 10.375, 16.852], [3.841, 4.795, 6.067], [1.033, 4.197, 7.85], [7.846, 0.888, 7.178], [7.272, 0.984, 10.266], [4.718, 9.941, 10.158], [4.77, 3.497, 5.668], [2.979, 3.714, 11.5], [9.804, 1.307, 9.772], [1.4, 0.95, 13.567], [8.081, 8.376, 7.163], [1.217, 0.791, 8.5], [7.821, 2.472, 10.709], [1.856, 8.238, 7.681], [2.603, 7.846, 14.846], [0.346, 0.076, 9.626], [8.982, 2.022, 6.882], [10.392, 9.069, 9.132], [3.808, 3.517, 12.877], [5.532, 8.561, 10.085], [3.472, 8.828, 13.904], [2.26, 1.358, 7.397], [3.602, 4.779, 7.666], [3.718, 9.927, 8.89], [8.077, 10.218, 12.972], [2.317, 4.683, 5.475], [5.651, 0.775, 10.234], [1.078, 1.372, 12.062], [7.567, 8.204, 8.722], [1.594, 2.268, 6.248], [10.159, 4.002, 5.637], [4.715, 6.122, 5.745], [6.066, 3.047, 6.551], [0.141, 6.775, 12.452], [3.993, 9.79, 11.594], [0.318, 7.854, 8.156], [0.245, 6.421, 8.93], [4.988, 7.275, 12.444], [8.157, 9.908, 6.622], [9.214, 9.188, 13.385], [4.162, 3.597, 8.608], [10.188, 2.243, 12.081], [3.805, 8.384, 12.366], [7.372, 3.883, 6.027], [3.384, 2.216, 8.21], [7.768, 0.681, 8.763], [3.17, 9.232, 7.514], [5.41, 7.195, 6.755], [3.926, 3.925, 10.183], [6.876, 6.353, 10.567], [6.865, 0.792, 14.66], [5.585, 6.609, 8.27], [2.811, 0.039, 6.621], [2.16, 2.34, 11.331], [9.612, 7.793, 7.035], [8.996, 4.578, 7.911], [4.389, 8.449, 6.823], [5.712, 3.369, 8.123], [2.529, 7.611, 11.719], [3.644, 0.112, 21.779], [10.035, 5.568, 14.855], [5.117, 0.113, 20.394], [2.86, 0.055, 18.116], [2.352, 8.869, 22.152], [7.637, 7.111, 20.2], [7.66, 6.676, 13.315], [6.428, 8.983, 18.458], [-0.002, 5.109, 16.631], [7.64, 3.612, 20.201], [10.103, 0.101, 15.983], [3.644, 3.612, 21.782], [6.229, 5.365, 20.686], [1.225, 9.006, 18.416], [9.392, 7.197, 13.92], [5.112, 7.113, 20.392], [10.045, 1.862, 22.202], [10.045, 8.863, 22.205], [5.256, 1.855, 16.897], [1.345, 3.53, 16.55], [7.949, 3.637, 18.078], [6.507, 1.811, 18.548], [8.938, 5.516, 17.93], [2.391, 0.113, 20.194], [4.792, 8.861, 22.207], [8.824, 7.649, 16.119], [8.896, 3.612, 21.782], [3.733, 5.493, 17.995], [0.978, 5.367, 20.68], [1.283, 1.867, 18.586], [4.088, 3.486, 16.534], [5.665, 1.906, 14.685], [0.982, 1.864, 20.679], [-0.14, 7.116, 20.389], [5.993, 7.215, 16.772], [6.232, 1.862, 20.687], [3.812, 1.844, 18.375], [9.091, 1.646, 18.302], [5.304, 5.205, 16.728], [0.13, 1.868, 16.97], [5.116, 3.613, 20.395], [6.532, 5.351, 18.505], [0.981, 8.865, 20.678], [-0.134, 0.114, 20.389], [10.043, 5.364, 22.205], [4.79, 5.364, 22.208], [1.28, 5.248, 18.573], [2.676, 3.616, 18.063], [8.894, 7.113, 21.782], [7.642, 0.106, 20.202], [8.96, 8.941, 18.286], [1.185, 8.738, 15.031], [6.625, 9.921, 13.792], [7.812, 0.127, 18.153], [2.389, 3.615, 20.198], [8.899, 0.11, 21.781], [7.603, 5.365, 22.156], [7.605, 1.865, 22.157], [-0.133, 8.72, 16.848], [2.349, 5.369, 22.151], [3.748, 8.675, 18.512], [6.589, 3.584, 16.651], [6.23, 8.863, 20.685], [2.385, 7.122, 20.196], [-0.136, 3.615, 20.39], [2.353, 1.866, 22.151], [3.641, 7.114, 21.78], [4.793, 1.862, 22.208], [2.457, 7.078, 18.108], [1.959, 0.63, 16.382], [7.603, 8.862, 22.158], [7.704, 7.198, 17.92], [2.245, 6.482, 14.048], [9.333, 3.388, 16.607], [6.358, 4.247, 12.522], [5.313, 3.67, 13.809], [1.15, 10.51, 14.93], [3.409, 7.682, 16.248], [5.257, 5.206, 14.728], [6.362, 6.097, 12.287], [0.905, 6.98, 16.817], [5.005, 8.664, 17.255], [7.085, 0.587, 16.271]]}, "run_times": ["melt and quench of 2 cells with the learned potential PET-MAD, 64 runs (155 atoms): 1,878 to 4,129 s each on 4 vCPUs (AMD EPYC, Intel Xeon).", "r²SCAN relaxation, 128 runs (155 atoms): 105 to 705 s each on 16 vCPUs (AMD EPYC, Intel Xeon).", "HSE06 single point, 4 runs (155 atoms): 358 to 824 s each on 16 vCPUs (AMD EPYC, Intel Xeon)."]}